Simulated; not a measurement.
{"series": "Core levels after a step on hydroxylated monoclinic HfO₂(-111), with 2.3 terminal OH and 2.3 bridging OH per nm²: first HfL₄ binds at O–H and loses L as HL; then the grafted group loses L as HL to another O–H; and in this step H₂O replaces the grafted group's L with OH, releasing HL", "what_changes": "the ligand L", "about": "These values are gathered from the members' own records, and the series may have further members that aren't given here. A pair of members is compared in the methods that have both. The methods disagree on it if two put it in opposite orders, each by more than any stated margin, and it's otherwise too close to tell if one is within that margin. Signs are counted likewise. A percentage is null where the mean size is within the margin. Agreement between methods doesn't show that they're right.", "quantities": [{"quantity": "Hf 4f7/2 binding energy from the clean face's vacuum level, in eV", "methods_and_checks": ["Plane-wave PAW DFT in VASP 6.6.1, as the difference of total energies with and without a core hole, corrected on a surface for the hole's periodic images. Each functional takes the same structure, which r²SCAN+rVV10 in our DFT code relaxed, mostly from a learned potential's proposal. Each element's binding energies are tied to one measured line, so the functionals' agreement on their size shows little, and it's their changes between members that test them. The runs have a frozen core, and on our test molecules r²SCAN's 2p shifts of Al, Si, P and S were on average 6 to 7% larger than all-electron PySCF's, by up to 0.6 eV, and some metals' were off by as large a share or more. A small shift whose initial- and final-state parts nearly cancel can be off by a larger one. A member with unlike atoms of an element gives the sort that its note names. Unless the quantity names an element, that atom can be of another element from one member to the next, as the one that binds comes first. Outside metals each face has its own zero, its vacuum level, so a change of binding energy between faces includes that of their potentials, and spectra wouldn't show it as it stands. Members can differ in their site and coverage, and their own records have the known errors."], "members": [{"member": "Cl", "note": "4f7/2 of Hf in ClHHfO, bonded to O and Cl, and to 2 O of the surface; its sort is unchecked against measurements", "r²SCAN": 21.76, "HSE06": 21.77, "PBEsol": 21.41}, {"member": "NEtMe", "note": "4f7/2 of Hf in C3H9HfNO, bonded to N and O, and to 3 O of the surface; its sort is unchecked against measurements", "r²SCAN": 20.81, "HSE06": 20.8, "PBEsol": 20.49}, {"member": "NMe₂", "note": "4f7/2 of Hf in C2H7HfNO, bonded to O and N, and to 3 O of the surface; its sort is unchecked against measurements", "r²SCAN": 20.95, "HSE06": 20.94, "PBEsol": 20.63}], "agreement": {"margin": 0.1, "all methods": {"on_each_member's_sign": {"agree": 3, "disagree": 0}, "on_each_pair's_order": {"agree": 3, "disagree": 0}}, "HSE06 against r²SCAN": {"on_each_member's_sign": {"agree": 3, "disagree": 0}, "on_each_pair's_order": {"agree": 3, "disagree": 0}, "mean_difference": -0.00333, "mean_absolute_difference_as_percent_of_the_mean_size": 0.0, "mean_absolute_difference_in_changes_between_members_as_percent_of_their_mean_size": 2.1}, "PBEsol against r²SCAN": {"on_each_member's_sign": {"agree": 3, "disagree": 0}, "on_each_pair's_order": {"agree": 3, "disagree": 0}, "mean_difference": -0.33, "mean_absolute_difference_as_percent_of_the_mean_size": 1.6, "mean_absolute_difference_in_changes_between_members_as_percent_of_their_mean_size": 3.2}}}, {"quantity": "O 1s binding energy from the clean face's vacuum level, in eV", "methods_and_checks": ["Plane-wave PAW DFT in VASP 6.6.1, as the difference of total energies with and without a core hole, corrected on a surface for the hole's periodic images. Each functional takes the same structure, which r²SCAN+rVV10 in our DFT code relaxed, mostly from a learned potential's proposal. Each element's binding energies are tied to one measured line, so the functionals' agreement on their size shows little, and it's their changes between members that test them. The runs have a frozen core, and on our test molecules r²SCAN's 2p shifts of Al, Si, P and S were on average 6 to 7% larger than all-electron PySCF's, by up to 0.6 eV, and some metals' were off by as large a share or more. A small shift whose initial- and final-state parts nearly cancel can be off by a larger one. A member with unlike atoms of an element gives the sort that its note names. Unless the quantity names an element, that atom can be of another element from one member to the next, as the one that binds comes first. Outside metals each face has its own zero, its vacuum level, so a change of binding energy between faces includes that of their potentials, and spectra wouldn't show it as it stands. Members can differ in their site and coverage, and their own records have the known errors."], "members": [{"member": "Cl", "note": "1s of O in ClHHfO, bonded to H and Hf, and to Hf of the surface; its sort is unchecked against measurements", "r²SCAN": 537.41, "HSE06": 537.44, "PBEsol": 537.39}, {"member": "NEtMe", "note": "1s of O in C3H9HfNO, bonded to H and Hf, and to Hf of the surface; its sort is unchecked against measurements", "r²SCAN": 536.63, "HSE06": 536.64, "PBEsol": 536.63}, {"member": "NMe₂", "note": "1s of O in C2H7HfNO, bonded to H and Hf; its sort is unchecked against measurements", "r²SCAN": 536.63, "HSE06": 536.61, "PBEsol": 536.65}], "agreement": {"margin": 0.1, "all methods": {"on_each_member's_sign": {"agree": 3, "disagree": 0}, "on_each_pair's_order": {"agree": 2, "disagree": 0, "too_close_to_tell": 1}}, "HSE06 against r²SCAN": {"on_each_member's_sign": {"agree": 3, "disagree": 0}, "on_each_pair's_order": {"agree": 2, "disagree": 0, "too_close_to_tell": 1}, "mean_difference": 0.00667, "mean_absolute_difference_as_percent_of_the_mean_size": 0.0, "mean_absolute_difference_in_changes_between_members_as_percent_of_their_mean_size": 6.4}, "PBEsol against r²SCAN": {"on_each_member's_sign": {"agree": 3, "disagree": 0}, "on_each_pair's_order": {"agree": 2, "disagree": 0, "too_close_to_tell": 1}, "mean_difference": 0.0, "mean_absolute_difference_as_percent_of_the_mean_size": 0.0, "mean_absolute_difference_in_changes_between_members_as_percent_of_their_mean_size": 5.1}}}, {"quantity": "shift from the substrate's own line, of a surface atom that the species has changed, in eV", "methods_and_checks": ["Plane-wave PAW DFT in VASP 6.6.1, as the difference of total energies with and without a core hole, corrected on a surface for the hole's periodic images. Each functional takes the same structure, which r²SCAN+rVV10 in our DFT code relaxed, mostly from a learned potential's proposal. Each element's binding energies are tied to one measured line, so the functionals' agreement on their size shows little, and it's their changes between members that test them. The runs have a frozen core, and on our test molecules r²SCAN's 2p shifts of Al, Si, P and S were on average 6 to 7% larger than all-electron PySCF's, by up to 0.6 eV, and some metals' were off by as large a share or more. A small shift whose initial- and final-state parts nearly cancel can be off by a larger one. A member with unlike atoms of an element gives the sort that its note names. Unless the quantity names an element, that atom can be of another element from one member to the next, as the one that binds comes first. Outside metals each face has its own zero, its vacuum level, so a change of binding energy between faces includes that of their potentials, and spectra wouldn't show it as it stands. Members can differ in their site and coverage, and their own records have the known errors."], "members": [{"member": "Cl", "note": "4f7/2 of surface Hf bonded to 6 O, and to O of the species; its sort is unchecked against measurements", "r²SCAN": 0.31, "HSE06": 0.34, "PBEsol": 0.29}, {"member": "NEtMe", "note": "4f7/2 of surface Hf bonded to 6 O, and to O of the species; its sort is unchecked against measurements", "r²SCAN": 0.1, "HSE06": 0.12, "PBEsol": 0.07}, {"member": "NMe₂", "note": "4f7/2 of surface Hf bonded to 6 O, and to N of the species; its sort is unchecked against measurements", "r²SCAN": 0.08, "HSE06": 0.09, "PBEsol": 0.08}], "agreement": {"margin": 0.1, "all methods": {"on_each_member's_sign": {"agree": 1, "disagree": 0, "too_close_to_tell": 2}, "on_each_pair's_order": {"agree": 2, "disagree": 0, "too_close_to_tell": 1}}, "HSE06 against r²SCAN": {"on_each_member's_sign": {"agree": 1, "disagree": 0, "too_close_to_tell": 2}, "on_each_pair's_order": {"agree": 2, "disagree": 0, "too_close_to_tell": 1}, "mean_difference": 0.02, "mean_absolute_difference_as_percent_of_the_mean_size": 12.2, "mean_absolute_difference_in_changes_between_members_as_percent_of_their_mean_size": 8.7}, "PBEsol against r²SCAN": {"on_each_member's_sign": {"agree": 1, "disagree": 0, "too_close_to_tell": 2}, "on_each_pair's_order": {"agree": 2, "disagree": 0, "too_close_to_tell": 1}, "mean_difference": -0.0167, "mean_absolute_difference_as_percent_of_the_mean_size": 10.2, "mean_absolute_difference_in_changes_between_members_as_percent_of_their_mean_size": 13.0}}}, {"quantity": "N 1s binding energy from the clean face's vacuum level, in eV", "methods_and_checks": ["Plane-wave PAW DFT in VASP 6.6.1, as the difference of total energies with and without a core hole, corrected on a surface for the hole's periodic images. Each functional takes the same structure, which r²SCAN+rVV10 in our DFT code relaxed, mostly from a learned potential's proposal. Each element's binding energies are tied to one measured line, so the functionals' agreement on their size shows little, and it's their changes between members that test them. The runs have a frozen core, and on our test molecules r²SCAN's 2p shifts of Al, Si, P and S were on average 6 to 7% larger than all-electron PySCF's, by up to 0.6 eV, and some metals' were off by as large a share or more. A small shift whose initial- and final-state parts nearly cancel can be off by a larger one. A member with unlike atoms of an element gives the sort that its note names. Unless the quantity names an element, that atom can be of another element from one member to the next, as the one that binds comes first. Outside metals each face has its own zero, its vacuum level, so a change of binding energy between faces includes that of their potentials, and spectra wouldn't show it as it stands. Members can differ in their site and coverage, and their own records have the known errors."], "members": [{"member": "NEtMe", "note": "1s of N in C3H9HfNO, bonded to 2 C and Hf; its sort is unchecked against measurements", "r²SCAN": 402.69, "HSE06": 402.75, "PBEsol": 402.84}, {"member": "NMe₂", "note": "1s of N in C2H7HfNO, bonded to 2 C and Hf, and to Hf of the surface; its sort is unchecked against measurements", "r²SCAN": 403.23, "HSE06": 403.31, "PBEsol": 403.4}], "agreement": {"margin": 0.1, "all methods": {"on_each_member's_sign": {"agree": 2, "disagree": 0}, "on_each_pair's_order": {"agree": 1, "disagree": 0}}, "HSE06 against r²SCAN": {"on_each_member's_sign": {"agree": 2, "disagree": 0}, "on_each_pair's_order": {"agree": 1, "disagree": 0}, "mean_difference": 0.07, "mean_absolute_difference_as_percent_of_the_mean_size": 0.0, "mean_absolute_difference_in_changes_between_members_as_percent_of_their_mean_size": 3.7}, "PBEsol against r²SCAN": {"on_each_member's_sign": {"agree": 2, "disagree": 0}, "on_each_pair's_order": {"agree": 1, "disagree": 0}, "mean_difference": 0.16, "mean_absolute_difference_as_percent_of_the_mean_size": 0.0, "mean_absolute_difference_in_changes_between_members_as_percent_of_their_mean_size": 3.7}}}, {"quantity": "C 1s binding energy from the clean face's vacuum level, in eV", "methods_and_checks": ["Plane-wave PAW DFT in VASP 6.6.1, as the difference of total energies with and without a core hole, corrected on a surface for the hole's periodic images. Each functional takes the same structure, which r²SCAN+rVV10 in our DFT code relaxed, mostly from a learned potential's proposal. Each element's binding energies are tied to one measured line, so the functionals' agreement on their size shows little, and it's their changes between members that test them. The runs have a frozen core, and on our test molecules r²SCAN's 2p shifts of Al, Si, P and S were on average 6 to 7% larger than all-electron PySCF's, by up to 0.6 eV, and some metals' were off by as large a share or more. A small shift whose initial- and final-state parts nearly cancel can be off by a larger one. A member with unlike atoms of an element gives the sort that its note names. Unless the quantity names an element, that atom can be of another element from one member to the next, as the one that binds comes first. Outside metals each face has its own zero, its vacuum level, so a change of binding energy between faces includes that of their potentials, and spectra wouldn't show it as it stands. Members can differ in their site and coverage, and their own records have the known errors."], "members": [{"member": "NEtMe", "note": "1s of C in C3H9HfNO, bonded to 2 H, N and C; its sort is unchecked against measurements", "r²SCAN": 290.78, "HSE06": 290.82, "PBEsol": 290.77}, {"member": "NMe₂", "note": "1s of C in C2H7HfNO, bonded to 3 H and N; its sort is unchecked against measurements", "r²SCAN": 290.52, "HSE06": 290.55, "PBEsol": 290.46}], "agreement": {"margin": 0.1, "all methods": {"on_each_member's_sign": {"agree": 2, "disagree": 0}, "on_each_pair's_order": {"agree": 1, "disagree": 0}}, "HSE06 against r²SCAN": {"on_each_member's_sign": {"agree": 2, "disagree": 0}, "on_each_pair's_order": {"agree": 1, "disagree": 0}, "mean_difference": 0.035, "mean_absolute_difference_as_percent_of_the_mean_size": 0.0, "mean_absolute_difference_in_changes_between_members_as_percent_of_their_mean_size": 3.8}, "PBEsol against r²SCAN": {"on_each_member's_sign": {"agree": 2, "disagree": 0}, "on_each_pair's_order": {"agree": 1, "disagree": 0}, "mean_difference": -0.035, "mean_absolute_difference_as_percent_of_the_mean_size": 0.0, "mean_absolute_difference_in_changes_between_members_as_percent_of_their_mean_size": 19.2}}}]}